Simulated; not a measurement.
{"formula": "CsLiPbCl4", "space_group": "P2_1/m", "property": "refractive index and optical absorption", "method": {"name": "r²SCAN with spin–orbit coupling, by independent particles, with the shift that would give HSE06's gap without the coupling, and without excitons, local fields or phonons", "program": "dft", "known_error": "In our tests it missed 15 measured gaps of compounds of Tl, Pb or Bi by 0.4 eV on average, mostly too low, and eight refractive indices were 4% too high."}, "notes": ["Each transition is smeared by 0.1 eV, which limits how well an onset is placed.", "If this is a halide perovskite, its gap with the coupling is far too narrow: in our tests by 0.5 eV with germanium, and in static cubic cells by 1.1 to 2.1 with tin and 1.5 with lead.", "The remaining notes are on the crystal's structure and ground state.", "Without spin–orbit coupling, the gap in r²SCAN+rVV10 of a halide of Tl or Pb is typically about 10% too narrow.", "With spin–orbit coupling a gap in r²SCAN+rVV10 is usually too narrow, so it needn't be nearer the real one than the gap without."], "caution": "The crystal's structure or ground state is in some doubt; see the notes after the results.", "values": {"refractive_index_at_long_wavelengths": 1.86, "electronic_permittivity": 3.47, "refractive_index_at_589_nm": 1.92, "refractive_index_at_589_nm_by_polarisation": {"along b": 1.87, "nearly perpendicular to the bc plane": 1.91, "at 6° from c": 1.96}, "birefringence_at_long_wavelengths": 0.08, "birefringence_at_589_nm": 0.088, "abbe_number": 22, "onset_of_direct_absorption_at_1_per_μm_eV": 4.4, "onset_above_band_gap_eV": 0.09, "onset_of_direct_absorption_at_10_per_μm_eV": 4.4, "direct_absorption_at_589_nm_per_μm": 0, "efficiency_of_an_ideal_solar_cell_0.5_μm_thick_by_direct_absorption_percent": 0.0}, "structure": {"cell": {"a": 6.44, "b": 6.975, "c": 10.015, "beta": 118.51}, "sites": [["Cs", "2e", 0.1533, 0.25, 0.4314], ["Li", "2e", 0.6666, 0.25, 0.8074], ["Pb", "2e", 0.2755, 0.25, 0.9568], ["Cl", "2e", 0.841, 0.25, 0.6557], ["Cl", "2e", 0.9347, 0.25, 0.0596], ["Cl", "4f", 0.4196, 0.5062, 0.781]], "relaxed_in": "r²SCAN+rVV10", "starting_structure": "a calculated one from the Alexandria database"}, "ground_state": {"method": "r²SCAN+rVV10", "program": "dft", "energy_above_hull_meV_per_atom": 25, "magnetic_order": "none"}, "notes_on_the_results": {"notes": ["Every transition is moved up by 0.57 eV, which without the coupling would make the least direct gap 5.06 eV, as in HSE06. The coupling narrows r²SCAN's least direct gap by 0.66 eV, to 3.83 eV, which the shift makes 4.40 eV. It narrows r²SCAN's band gap by 0.63 eV, and the same change turns the 4.95 eV in HSE06 into 4.32 eV.", "All polarisations reach 1 per μm together, at 4.40 eV.", "Up to 11 eV, the mean ε₂, smoothed by 0.1 eV, has peaks of 2.8 at 4.6 eV, 3.5 at 6.1 eV and 4.3 at 7.1 eV.", "Without the coupling, by the same functional and shift, absorption would reach 1 per μm at 5.06 eV, which is 0.11 eV above its band gap of 4.95 eV; the spread between polarisations would be 0.15 eV; the index at 589 nm would be 1.88; the Abbe number would be 27.3; a film's efficiency would be 0.0%.", "The remaining notes are on the crystal's structure and ground state.", "The crystal's relaxation moved far from the starting structure."]}, "run_times": {"this_property": ["r²SCAN single point (14 atoms, 24 k-points): 10 s on 4 vCPUs (Intel Xeon).", "r²SCAN single point (14 atoms, 112 k-points): 9 s on 16 vCPUs (Intel Xeon).", "r²SCAN single point with band energies, 2 runs (14 atoms, 24 k-points): 10 s (bands at 63 k-points) and 13 s (bands at 80 k-points) on 16 vCPUs (Intel Xeon).", "r²SCAN single point with band energies (14 atoms, 24 k-points, bands at 17 k-points): 13 s on 4 vCPUs (Intel Xeon).", "HSE06 single point with band energies (14 atoms, 18 k-points, bands at 9 k-points): 17 s on 16 vCPUs (Intel Xeon).", "r²SCAN+SOC single point with band energies (14 atoms, 24 k-points, with a search for the band edges over many further k-points): 19 s on 16 vCPUs (Intel Xeon).", "r²SCAN+SOC single point with independent-particle optics (14 atoms, 24 k-points, 648-point k-mesh for the optics, 250 bands): 11 min on 16 vCPUs (Intel Xeon).", "r²SCAN single point with independent-particle optics (14 atoms, 24 k-points, 648-point k-mesh for the optics, 125 bands): 41 s on 16 vCPUs (Intel Xeon).", "r²SCAN single point with independent-particle optics (14 atoms, 40 k-points, 125 bands, k·p interpolation between the k-points): 59 s on 4 vCPUs (Intel Xeon).", "Together these used 3.5 vCPU-hours."]}}